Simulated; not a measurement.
{"formula": "TlAgSe", "space_group": "Pnma", "property": "refractive index and optical absorption", "method": {"name": "r²SCAN by independent particles, moved to HSE06's gap, without excitons, local fields, phonons or spin–orbit coupling", "program": "dft", "known_error": "In our tests on 54 crystals with direct gaps over 1.2 eV, it missed the refractive index measured below the gap by 3% on average, while Abbe numbers were about a quarter too high, and absorption near the edge was often only half the measured."}, "notes": ["If p, d or f levels of Tl form a band edge, spin–orbit coupling mixes them, which can brighten a weak or forbidden transition, though not one that parity forbids, and can shrink the spread between polarisations.", "The onsets share the error of HSE06's gap. In our tests on 80 compounds of Cu or Ag, HSE06 missed the measured gap by 0.35 eV on average, and was usually too narrow.", "Coordinates of k are in the reciprocal axes of the conventional cell.", "The remaining notes are on the crystal's structure and ground state.", "r²SCAN puts Cu's and Ag's filled d levels too high, so such a compound's gap is typically 0.6 to 1.1 eV too narrow, and can close.", "With spin–orbit coupling a gap in r²SCAN is usually too narrow, so it needn't be nearer the real one than the gap without."], "caution": "Some of these results are doubtful; see the notes after them.", "values": {"refractive_index_at_long_wavelengths": 3.48, "electronic_permittivity": 12.1, "refractive_index_at_589_nm": 4.49, "refractive_index_at_589_nm_by_polarisation": {"along a": 4.73, "along b": 4.51, "along c": 4.25}, "birefringence_at_long_wavelengths": 0.189, "birefringence_at_589_nm": 0.476, "abbe_number": null, "onset_of_direct_absorption_at_1_per_μm_eV": 1.44, "onset_above_band_gap_eV": 0.29, "onset_of_direct_absorption_at_10_per_μm_eV": 1.8, "direct_absorption_at_589_nm_per_μm": 20, "efficiency_of_an_ideal_solar_cell_0.5_μm_thick_by_direct_absorption_percent": 26.0}, "structure": {"cell": {"a": 8.419, "b": 4.67, "c": 7.559}, "sites": [["Tl", "4c", 0.0035, 0.25, 0.181], ["Ag", "4c", 0.3268, 0.25, 0.9155], ["Se", "4c", 0.1812, 0.25, 0.6016]], "relaxed_in": "r²SCAN", "starting_structure": "a calculated one from the Materials Project"}, "ground_state": {"method": "r²SCAN", "program": "dft", "energy_above_hull_meV_per_atom": 0, "magnetic_order": "none"}, "notes_on_the_results": {"notes": ["Every transition is moved up by 0.30 eV, which makes the least direct gap 1.23 eV, as in HSE06. The band gap in HSE06 is 1.15 eV, and without phonons nothing is absorbed between the two.", "The transition across r²SCAN's least direct gap, at a point near k = (0.22, 0, 0), is weak: its Kane energy 2|p|²/m is 0.28 eV, as a mean over polarisations (0.83 along a, 0.00 along b and 0.00 along c). The first transition at that point whose mean Kane energy is 1 eV or more lies 0.42 eV higher.", "Some polarisation reaches 1 per μm at 1.28 eV, and at 1.52 eV all of them do, a spread of 0.24 eV. By axis, it is first reached at 1.28 eV along a, 1.45 eV along b and 1.52 eV along c.", "Up to 8 eV, the mean ε₂, smoothed, has peaks of 17 at 2.6 eV, 15 at 3.3 eV and 11 at 5.2 eV.", "Light of 589 nm lies above the direct gap, so the index there is the real part of a complex one, which we haven't tested and which can change fast with the wavelength. The mean index doesn't rise from 656 nm to 486, where it is 4.32 and 4.19, so it has no Abbe number.", "Sunlight (AM1.5G) offers 42.4 mA/cm² above the band gap of 1.15 eV, of which a film 500 nm thick on a mirror, with no reflection at its front, absorbs 33.1 by direct transitions. With only the radiative loss of a perfect absorber with that gap, a film's efficiency would be 26.0%.", "Spin–orbit coupling, which is left out, narrows the least direct gap by 0.14 eV, and may move the onsets by as much."]}, "run_times": {"this_property": ["HSE06 single point with band energies (12 atoms, 54 k-points, bands at 8 k-points): 58 s on 16 vCPUs (AMD EPYC).", "HSE06 single point (12 atoms, 54 k-points): 97 s on 16 vCPUs (AMD EPYC).", "r²SCAN single point with independent-particle optics, 2 runs (12 atoms, 120 k-points): 29 s (1 k-point for the optics, 19 empty bands) and 11 min (55 empty bands) on 4 vCPUs (AMD EPYC).", "Together these used 88 vCPU-minutes."]}}